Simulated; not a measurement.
{"formula": "Ba7Ru4O15Cl2", "space_group": "R-3m", "property": "magnetic ordering temperature, exchange couplings and magnons", "method": {"name": "r²SCAN linear response, with a classical Monte Carlo", "program": "The DFT code and UppASD 6.0.2"}, "notes": ["These values belong to the calculated collinear order, which may well not be the real one, and another order would have others.", "The spins are turned slightly, with all the electrons free to relax, and the energy is mapped on E = −Σ J e·e over pairs of unit vectors, so a positive J favours parallel spins.", "The model leaves out anisotropy, which can hold a collinear order against a small gain.", "The Curie–Weiss temperature is much rougher than an ordering temperature, and can have the wrong sign where couplings compete.", "A coupling's neighbours are the number of such pairs that an atom of its first site has, on average.", "An element's sites are numbered as they come in the structure.", "The remaining notes are on the crystal's structure and ground state.", "Without a U, r²SCAN can turn an insulating oxide or halide with moments into a metal.", "r²SCAN can give a metal moments that are too large, or that the real one lacks, and can choose the wrong order."], "caution": "Some of these results are doubtful; see the notes after them.", "structure": {"cell": {"a": 5.807, "c": 51.894}, "sites": [["Ba", "3a", 0, 0, 0], ["Ba", "6c", 0, 0, 0.0833], ["Ba", "6c", 0, 0, 0.2064], ["Ba", "6c", 0, 0, 0.2866], ["Ru", "6c", 0, 0, 0.3539], ["Ru", "6c", 0, 0, 0.4061], ["O", "9e", 0.5, 0, 0], ["O", "18h", 0.1515, 0.8485, 0.6212], ["O", "18h", 0.1604, 0.8396, 0.4245], ["Cl", "6c", 0, 0, 0.1441]], "relaxed_in": "r²SCAN", "starting_structure": "a measured one from the Crystallography Open Database"}, "values": {"curie_temperature_K": null, "mean_field_temperature_K": 497, "curie_weiss_temperature_K": 68, "model_keeps_the_order": false, "magnon_bandwidth_meV": null, "mean_spins_with_what_they_induce_μB": {"Ru1": 1.87, "Ru2": 2.87}, "chief_couplings": [{"pair": "Ru1–Ru2", "distance_Å": 2.71, "neighbours": 1, "spins": "opposed", "J_meV": -2.4}, {"pair": "Ru1–Ru2", "distance_Å": 5.89, "neighbours": 3, "spins": "opposed", "J_meV": -5.1}, {"pair": "Ru1–Ru2", "distance_Å": 6.41, "neighbours": 6, "spins": "opposed", "J_meV": 0.7}, {"pair": "Ru1–Ru1", "distance_Å": 3.97, "neighbours": 3, "spins": "parallel", "J_meV": 50.2}, {"pair": "Ru1–Ru1", "distance_Å": 5.81, "neighbours": 6, "spins": "parallel", "J_meV": -4.0}, {"pair": "Ru2–Ru2", "distance_Å": 5.81, "neighbours": 6, "spins": "parallel", "J_meV": -2.1}]}, "ground_state": {"method": "r²SCAN", "program": "dft", "energy_above_hull_meV_per_atom": 0, "magnetic_order": "ferrimagnetic", "kind_of_order_is_decided_in_this_method": false}, "notes_on_the_results": {"notes": ["An oxide or a halide without a gap is often a false metal, whose couplings can be far from the real crystal's.", "In this calculation it is a metal. The moments on O1 (0.27 μB) and O3 (0.25 μB) count as induced, and not as spins. Induced moments are by Hirshfeld's partitioning.", "All of one atom's couplings add up to: Ru1 +141, Ru2 +3.14 meV. In such a sum each counts as positive where it favours this order. The model fades them out between 12 and 24 Å, and each sum is of the faded ones, though the chief couplings are given whole. In the model, parallel spins lie 14 meV per spin above this order, with the structure held.", "Cooled in UppASD, the model ends in a spiral or canted state, 0.16 meV per spin below this order. That gain is 0.5% of the cooled state's energy. In that state the Ru2–Ru2 pairs at 5.81 Å that are parallel in this order have a mean cosine of +0.47, and the Ru1–Ru2 pairs at 5.89 Å that are opposed in this order have a mean cosine of −0.80.", "In a classical Monte Carlo (UppASD) the cooled state orders at 133 K, against 497 K in mean field. Since that state isn't the collinear order that was calculated, only the mean-field figure, which is nearly the same for both, is given as a value. In one direction its order has next to no stiffness, since its layers or chains are hardly coupled or since couplings cancel, and a lone layer or chain of such spins never quite orders. So the Monte Carlo's figure is only an estimate: the temperature at which the order spreads across the finite sample that was simulated, or across one of its layers. Whether and where the real crystal orders would depend on its anisotropy and on quantum fluctuations, which are left out. In a ferrimagnet the Curie–Weiss temperature describes only the susceptibility far above the transition, and says little about the transition itself.", "The response is on a k-mesh of 196 points, with a smearing of 0.1 eV.", "A metal's distant couplings converge slowly. In our test on 142 metals of up to 16 atoms, by the force theorem, a k-mesh 1.5 times as fine, with the couplings faded out by 36 Å, changed the mean-field temperature by a median 1%. It changed those stiffnesses and magnon speeds that we would give as values by a median 3%, and one in ten by over 14%, and it reversed the order's stability against small turns in 9 of the metals.", "The remaining notes are on the crystal's structure and ground state.", "The magnetic order is undecided, since the lowest states are too close to rank with confidence.", "The Ru ions lie on a symmetry axis and, by a rough count from the net moment, may have their d level partly filled, and no run started from a Jahn–Teller distortion that alternates from ion to ion. So r²SCAN could have missed a gap that needs such a distortion, or an order of the orbitals or charges.", "The ground state leaves out spin–orbit coupling, which is strong on Ru, and can change or remove the moments, and with them the order and any gap."]}, "run_times": {"this_property": ["r²SCAN single point (28 atoms, 49 k-points, spin-polarised, light settings): 8 s on 16 vCPUs (AMD EPYC).", "r²SCAN single point with exchange couplings (28 atoms, 196 k-points, spin-polarised): 4.6 min on 16 vCPUs (Intel Xeon).", "UppASD, classical Heisenberg Monte Carlo temperature scan with the model's ground state (4 spins and 936 couplings per cell, supercells of some thousands of spins): 7.4 min on 2 vCPUs (AMD EPYC).", "Together these used 91 vCPU-minutes."]}}